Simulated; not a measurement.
{"material": "amorphous SiO₂/largely crystalline HfO₂ with an oxide layer of 75% Pb and 25% Ta", "family": "dipole layers between amorphous silica and largely crystalline hafnia", "design": {"dopant": "Pb", "codopant": "Ta", "share": 25}, "added_cations_1e14_per_cm2": {"Pb": 5.44, "Ta": 1.81}, "method": "Learned potentials made this structure. NEP89 quenched the two films, and PET-MAD relaxed them, and then, with every mass set to 25 u, melted the middle of the stack at 5000 K, held it at 3200 K for 4.5 ps, cooled it to 1400 K in 9 ps and then to 100 K, and relaxed it. r²SCAN at 500 eV (PAW, Γ point, dipole correction) then relaxed it for up to 12 steps, towards 0.12 eV/Å. Atoms tagged 0 stayed where the potentials put them, and those tagged 2 moved as one body. The undoped stacks' and crystalline oxides' values were calculated beforehand in the DFT code, with the same PAW files. A threshold shift is the vacuum step of a blank, which is the same stack with a layer of HfO₂, less this stack's.", "check_against_measurements": "This method missed its check: for six elements, differences between mean shifts were 0.32 V off, where 0.25 was allowed and predicting no change gives 0.44. That supports a large change's direction, and not its size. The other quantities are unchecked. No measured shift was compared for Pb.", "limits": "There is no silicon channel, gate metal or fixed charge, and the layer was put at the interface by hand. The potentials have no explicit long-range electrostatics. PET-MAD's energies favour large dipoles more than r²SCAN's do, so it probably exaggerates differences between layers. The slab's free faces can set its gap. The melt's height is fixed by an assumed volume for each oxide, which the added thickness mostly repeats.", "note": "This is one small glass. Its step scatters from glass to glass by 0.6 to 1.2 V, depending on the layer, so only the mean of many is a prediction. A state's shares are as the DFT code divides it among the atoms, and another division would give other shares.", "zero_of_the_shifts": "The blank only adds HfO₂ to HfO₂, which should shift nothing, yet its vacuum step lies 0.26 ± 0.05 V from that of the stack with no layer, for an unknown cause. So the zero of these shifts is unsure by about that much, and those from the blank were mostly more negative than the measured ones.", "threshold_shift_of_all_cells_V": {"mean": -0.718, "standard_error": 0.073, "cells": 128, "mean_from_the_stack_with_no_layer": -0.453}, "r2SCAN": {"vacuum_step_hafnia_less_silica_eV": -0.81, "slab_gap_eV": 3.09, "highest_filled_state_shares": {"O": 0.95, "Si": 0.0, "Hf": 0.05, "Pb": 0.0, "Ta": 0.0}, "lowest_empty_state_shares": {"O": 0.36, "Si": 0.02, "Hf": 0.01, "Pb": 0.6, "Ta": 0.01}, "threshold_shift_V": -0.85, "largest_force_left_eV_per_angstrom": 0.1, "dopants": {"Pb": {"effective_coordination_number": 3.19, "oxygen_bond_angstrom": 2.359, "share_of_its_oxygens_on_Si": 0.32, "share_of_its_oxygens_on_Hf": 0.63}, "Ta": {"effective_coordination_number": 4.98, "oxygen_bond_angstrom": 1.951, "share_of_its_oxygens_on_Si": 0.0, "share_of_its_oxygens_on_Hf": 0.82}}, "Si_O_Si_bridges": 45, "oxygens_on_one_Si": 6, "O_O_bonds": 0}, "structure_from_the_learned_potentials": {"cell_angstrom": [10.5, 10.5, 30.0], "elements": "O O O O O O Si O O O O Si O Si O O O O O O Si Si O O O Si O O Si Si O O Si O O O Si Si O O O Si O Si O Si O O O O O Si Si Si O O Si Si O Si O Si O Si O O O Si O O O Si O Hf Hf O O Hf O Hf Hf O O Hf O O Hf O O O O O Hf Hf Hf O O O O O O Hf O Hf O O O Hf O Hf O Hf Hf Hf O O Hf O O O O O O Hf O O O O O O O O Hf O O O Hf Hf O O Hf Hf O O Pb O O Pb O Pb O O O O O O Pb Ta Pb Ta O O Pb", "tags": "0111001010010010101010111001010000101100101101000110011100100100110111011222112211222222211111112221222212221112211111212111122211211221212221111111111111111111111", "positions_angstrom": [[5.513, 0.102, 5.734], [9.684, 0.627, 10.023], [0.024, 6.327, 12.387], [6.207, 6.972, 10.55], [1.048, 9.253, 6.497], [4.401, 6.578, 8.622], [4.303, 3.729, 9.854], [0.268, 1.223, 5.693], [5.815, 0.928, 12.652], [9.171, 1.807, 7.679], [7.974, 6.078, 5.565], [5.868, 2.483, 12.037], [6.774, 4.021, 6.543], [9.333, 6.546, 8.306], [8.242, 10.401, 12.15], [2.059, 8.61, 8.811], [10.078, 8.763, 11.128], [5.366, 3.629, 8.625], [9.44, 6.535, 9.922], [2.837, 3.448, 9.184], [5.159, 7.663, 9.539], [8.251, 4.642, 6.343], [4.037, 5.07, 10.772], [6.062, 6.19, 13.149], [7.298, 2.695, 11.359], [6.03, 10.327, 8.748], [4.247, 4.987, 6.58], [6.423, 0.021, 10.286], [10.263, 1.562, 8.831], [2.535, 8.461, 10.359], [8.074, 7.434, 7.752], [4.642, 2.486, 6.326], [9.298, 1.867, 6.059], [9.106, 3.44, 5.621], [0.222, 0.487, 12.475], [2.879, 0.58, 6.233], [6.651, 10.279, 11.871], [2.661, 5.586, 11.529], [4.71, 0.629, 8.207], [7.489, 8.835, 5.638], [5.57, 3.555, 13.211], [4.408, 0.924, 6.617], [2.134, 6.972, 10.831], [1.845, 0.608, 12.083], [7.22, 0.104, 7.694], [6.478, 4.752, 13.884], [5.75, 8.758, 8.511], [9.016, 5.047, 7.732], [2.831, 7.26, 6.677], [1.915, 1.776, 10.988], [2.138, 9.682, 11.355], [1.318, 0.357, 6.613], [1.547, 7.996, 7.404], [1.634, 3.154, 10.216], [2.804, 5.722, 13.112], [1.535, 4.411, 11.214], [7.268, 7.373, 6.318], [4.265, 6.544, 7.0], [6.142, 8.831, 12.428], [5.257, 3.793, 7.012], [1.049, 0.831, 8.15], [6.604, 7.286, 12.103], [5.643, 7.14, 6.358], [7.098, 10.354, 6.082], [4.698, 2.573, 10.912], [4.143, 8.514, 10.454], [0.276, 7.023, 7.686], [9.668, 10.297, 11.408], [9.075, 4.705, 20.917], [0.211, 2.988, 9.46], [8.124, 0.929, 5.421], [9.649, 7.221, 11.421], [4.142, 0.987, 18.883], [0.397, 1.916, 24.149], [0.397, 7.171, 24.147], [5.65, 3.069, 24.57], [1.734, 6.999, 20.205], [5.035, 4.404, 17.068], [9.151, 8.321, 24.571], [9.148, 9.756, 23.043], [2.472, 1.979, 15.391], [9.635, 6.918, 19.718], [2.142, 8.318, 24.573], [7.397, 7.172, 24.152], [7.396, 0.667, 22.562], [3.896, 0.667, 22.56], [2.147, 4.505, 23.05], [5.648, 8.32, 24.579], [9.148, 5.878, 24.52], [1.532, 1.896, 17.222], [8.382, 1.57, 20.29], [7.095, 8.015, 19.867], [3.748, 9.648, 19.668], [0.893, 10.386, 17.257], [7.501, 10.189, 20.243], [7.342, 8.001, 17.078], [7.4, 3.393, 22.755], [3.897, 5.918, 22.565], [0.4, 5.91, 22.567], [3.884, 4.286, 19.009], [0.399, 3.384, 22.758], [3.896, 7.169, 24.151], [5.644, 0.629, 24.517], [2.146, 9.754, 23.042], [1.998, 10.456, 15.602], [0.397, 8.634, 22.748], [2.15, 5.876, 24.521], [5.649, 4.509, 23.046], [7.305, 0.024, 18.323], [5.622, 0.745, 17.274], [9.996, 8.826, 17.755], [5.647, 9.757, 23.048], [9.151, 4.507, 23.049], [7.624, 6.103, 20.417], [5.684, 5.13, 20.89], [8.056, 4.441, 13.666], [2.065, 3.469, 18.386], [5.57, 10.048, 20.833], [2.145, 3.066, 24.578], [4.442, 7.647, 19.771], [3.898, 3.392, 22.761], [0.74, 2.976, 19.859], [2.243, 4.644, 20.99], [3.774, 5.868, 20.446], [7.023, 5.755, 18.563], [9.146, 0.626, 24.515], [3.898, 8.64, 22.762], [0.396, 0.66, 22.564], [0.938, 2.973, 14.5], [9.378, 9.64, 20.91], [7.396, 5.919, 22.567], [6.071, 4.761, 15.439], [0.585, 8.662, 19.799], [9.148, 3.068, 24.575], [5.645, 5.878, 24.52], [4.983, 9.261, 17.817], [7.398, 1.923, 24.145], [0.438, 5.358, 20.28], [7.396, 8.64, 22.761], [2.146, 0.624, 24.514], [3.896, 1.919, 24.146], [10.266, 1.426, 20.616], [4.767, 6.381, 17.386], [2.124, 9.657, 20.907], [5.43, 2.54, 20.081], [5.932, 2.717, 17.793], [2.12, 9.142, 18.392], [4.015, 9.818, 14.493], [9.67, 0.612, 16.319], [9.476, 1.902, 14.431], [2.773, 0.938, 13.35], [3.254, 3.664, 16.478], [9.007, 8.674, 15.063], [6.845, 0.04, 15.756], [8.194, 7.241, 12.11], [0.936, 5.035, 18.299], [9.228, 6.613, 17.348], [8.365, 9.62, 16.409], [8.876, 4.156, 11.593], [5.892, 7.595, 18.248], [4.37, 1.17, 15.717], [0.391, 0.311, 19.195], [0.981, 5.559, 14.252]]}, "structure_after_r2SCAN": {"cell_angstrom": [10.5, 10.5, 30.0], "elements": "O O O O O O Si O O O O Si O Si O O O O O O Si Si O O O Si O O Si Si O O Si O O O Si Si O O O Si O Si O Si O O O O O Si Si Si O O Si Si O Si O Si O Si O O O Si O O O Si O Hf Hf O O Hf O Hf Hf O O Hf O O Hf O O O O O Hf Hf Hf O O O O O O Hf O Hf O O O Hf O Hf O Hf Hf Hf O O Hf O O O O O O Hf O O O O O O O O Hf O O O Hf Hf O O Hf Hf O O Pb O O Pb O Pb O O O O O O Pb Ta Pb Ta O O Pb", "tags": "0111001010010010101010111001010000101100101101000110011100100100110111011222112211222222211111112221222212221112211111212111122211211221212221111111111111111111111", "positions_angstrom": [[5.513, 0.102, 5.734], [9.636, 0.629, 9.993], [0.018, 6.348, 12.378], [6.204, 6.978, 10.536], [1.048, 9.253, 6.497], [4.401, 6.578, 8.622], [4.297, 3.728, 9.851], [0.268, 1.223, 5.693], [5.791, 0.949, 12.636], [9.171, 1.807, 7.679], [7.974, 6.078, 5.565], [5.855, 2.491, 12.022], [6.774, 4.021, 6.543], [9.333, 6.546, 8.306], [8.208, 10.416, 12.147], [2.059, 8.61, 8.811], [10.03, 8.777, 11.098], [5.366, 3.629, 8.625], [9.43, 6.539, 9.919], [2.837, 3.448, 9.184], [5.151, 7.67, 9.537], [8.251, 4.642, 6.343], [4.03, 5.065, 10.769], [6.012, 6.206, 13.112], [7.297, 2.718, 11.372], [6.03, 10.327, 8.748], [4.247, 4.987, 6.58], [6.412, 0.024, 10.283], [10.263, 1.562, 8.831], [2.529, 8.458, 10.362], [8.074, 7.434, 7.752], [4.642, 2.486, 6.326], [9.298, 1.867, 6.059], [9.106, 3.44, 5.621], [0.175, 0.51, 12.418], [2.879, 0.58, 6.233], [6.616, 10.289, 11.873], [2.648, 5.569, 11.531], [4.71, 0.629, 8.207], [7.489, 8.835, 5.638], [5.529, 3.57, 13.178], [4.408, 0.924, 6.617], [2.14, 6.97, 10.841], [1.779, 0.628, 12.013], [7.22, 0.104, 7.694], [6.399, 4.779, 13.863], [5.75, 8.758, 8.511], [9.016, 5.047, 7.732], [2.831, 7.26, 6.677], [1.861, 1.743, 10.871], [2.115, 9.676, 11.357], [1.318, 0.357, 6.613], [1.547, 7.996, 7.404], [1.61, 3.165, 10.181], [2.797, 5.665, 13.112], [1.516, 4.406, 11.19], [7.268, 7.373, 6.318], [4.265, 6.544, 7.0], [6.122, 8.838, 12.417], [5.257, 3.793, 7.012], [1.049, 0.831, 8.15], [6.587, 7.302, 12.092], [5.643, 7.14, 6.358], [7.098, 10.354, 6.082], [4.692, 2.562, 10.892], [4.136, 8.522, 10.451], [0.276, 7.023, 7.686], [9.618, 10.308, 11.383], [8.549, 4.863, 20.619], [0.184, 3.012, 9.428], [8.124, 0.929, 5.421], [9.636, 7.235, 11.418], [3.706, 1.15, 18.648], [-0.112, 2.091, 23.854], [-0.112, 7.346, 23.852], [5.141, 3.244, 24.276], [1.241, 7.16, 19.969], [4.764, 4.663, 16.969], [8.642, 8.496, 24.277], [8.639, 9.931, 22.748], [2.21, 2.154, 15.221], [9.136, 7.046, 19.358], [1.633, 8.494, 24.278], [6.888, 7.347, 23.857], [6.888, 0.842, 22.268], [3.387, 0.842, 22.266], [1.638, 4.68, 22.756], [5.139, 8.495, 24.285], [8.639, 6.053, 24.226], [1.131, 2.114, 16.98], [7.876, 1.684, 19.993], [6.582, 8.094, 19.588], [3.263, 9.798, 19.394], [0.499, 10.619, 17.052], [7.037, 10.272, 19.99], [6.924, 8.126, 16.885], [6.892, 3.568, 22.461], [3.388, 6.093, 22.27], [-0.109, 6.085, 22.273], [3.444, 4.564, 18.748], [-0.11, 3.559, 22.463], [3.388, 7.344, 23.857], [5.135, 0.804, 24.222], [1.637, 9.929, 22.747], [1.701, 10.632, 15.462], [-0.112, 8.809, 22.454], [1.641, 6.052, 24.227], [5.14, 4.684, 22.751], [6.937, 0.102, 18.06], [5.249, 0.955, 17.113], [9.59, 9.032, 17.563], [5.138, 9.932, 22.753], [8.642, 4.682, 22.754], [7.048, 6.199, 20.111], [5.17, 5.261, 20.655], [7.988, 4.479, 13.68], [1.651, 3.723, 18.108], [5.094, 10.181, 20.549], [1.636, 3.241, 24.284], [3.937, 7.784, 19.412], [3.389, 3.567, 22.466], [0.158, 3.244, 19.492], [1.73, 4.778, 20.676], [3.232, 6.062, 20.191], [6.221, 5.802, 18.304], [8.637, 0.801, 24.221], [3.389, 8.815, 22.468], [-0.112, 0.835, 22.269], [0.72, 3.16, 14.248], [8.892, 9.749, 20.62], [6.887, 6.094, 22.273], [5.94, 4.816, 15.397], [0.093, 8.822, 19.542], [8.639, 3.243, 24.281], [5.136, 6.053, 24.225], [4.53, 9.465, 17.523], [6.889, 2.098, 23.85], [-0.09, 5.52, 19.95], [6.887, 8.816, 22.466], [1.637, 0.799, 24.219], [3.387, 2.094, 23.852], [9.765, 1.691, 20.33], [4.282, 6.653, 16.854], [1.661, 9.803, 20.635], [4.977, 2.659, 19.946], [5.552, 2.88, 17.688], [1.664, 9.307, 18.142], [3.777, 9.915, 14.484], [9.262, 0.757, 16.082], [9.213, 2.095, 14.212], [2.668, 1.065, 13.264], [2.936, 3.843, 16.288], [8.634, 8.686, 15.005], [6.44, 0.166, 15.533], [8.177, 7.219, 12.102], [0.541, 5.284, 17.962], [8.944, 6.876, 16.874], [7.94, 9.788, 16.237], [8.84, 4.241, 11.564], [5.364, 7.75, 17.906], [4.085, 1.366, 15.549], [-0.014, 0.532, 18.995], [0.983, 5.589, 14.288]]}, "run_times": ["melt and quench of 2 cells with the learned potential PET-MAD, 64 runs (163 atoms): 2,686 to 6,185 s each on 4 vCPUs (AMD EPYC).", "r²SCAN relaxation, 128 runs (163 atoms): 104 to 767 s each on 16 vCPUs (AMD EPYC, Intel Xeon).", "HSE06 single point, 4 runs (163 atoms): 394 to 766 s each on 16 vCPUs (AMD EPYC, Intel Xeon)."]}